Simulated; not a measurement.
{"formula": "Zr2CoRu5B2", "space_group": "P4/mbm", "property": "relaxed structure and formation energy", "method": {"name": "r²SCAN", "program": "dft", "known_error": "On magnetic metals in our tests, it missed measured formation enthalpies by 0.08 eV per atom and volumes by 2% on average. Its competing phases and elements may have used any of our builds. Put on one zero, their energies agreed within 0.13 meV per atom in nine of ten, but about one magnetic run in fifty ended in another state."}, "notes": ["A learned potential took the relaxation's first steps, and DFT finished it. No distortion of lower symmetry was looked for, except any that an order of spins or orbitals brings, so the crystal may be unstable against one.", "The hull is built from a list of measured and predicted phases of these elements, in the same method. Most of those were relaxed by a learned potential and then loosely by DFT, which in a few left the potential's cell as it was.", "In our tests the cohesive energies of 22 transition metals missed by 0.4 eV per atom on average, and a compound carries its elements' errors in proportion.", "The states at the Fermi level are averaged over about 0.1 eV.", "A label such as Ru1 counts that element's sites, in the structure's order.", "Our list of phases has no other structure of this formula, so none was compared.", "r²SCAN puts the magnetic metals Cr, Fe and Co too low in energy beside many of their compounds, so one that has been made can seem unstable, most of all where that element is among its competing phases. In our tests, the formation energies of CoSb, Co₂P, Zr₂Co, HfCo₂, FeGe, FeSi and Cr₃Si lay about 0.1 to 0.2 eV per atom above measured ones, but those of Pt's alloys with Cr or Fe (CrPt₃, FePt, FePt₃ and Fe₃Pt) lay about as far below.", "r²SCAN can give a metal moments that are too large, or that the real one lacks, and can choose the wrong order."], "values": {"formation_energy_eV_per_atom": -0.532, "energy_above_hull_meV_per_atom": 0, "cohesive_energy_eV_per_atom": 6.53, "band_gap_eV": 0.0, "states_at_fermi_level_per_eV_per_atom": 0.41, "unenhanced_sommerfeld_coefficient_mJ_per_K2_per_mol_of_atoms": 0.96, "density_g_per_cm3": 9.68, "volume_Å3_per_atom": 13.18, "magnetic_order": "ferromagnetic", "kind_of_order_is_decided_in_this_method": true, "net_moment_μB_per_formula_unit": 3.08, "dimensions_of_bonding": 3, "is_polar": false, "nearest_neighbours_Å": {"Ru–B": 2.2, "Co–Ru": 2.59, "Zr–B": 2.62}, "neighbours": {"Zr": "3 B (1 at 2.62 and 2 at 2.82 Å), 10 Ru (2 at 2.77, 4 at 2.82 and 4 at 2.94 Å) and 2 Zr at 3.06 Å", "Co": "8 Ru at 2.59 Å [cube]", "Ru1": "4 B at 2.24 Å, 6 Ru (4 at 2.74 and 2 at 3.06 Å) and 4 Zr at 2.77 Å", "Ru2": "2 B at 2.20 Å (88° apart), 2 Co at 2.59 Å, 6 Ru at 2.74 to 3.06 Å and 4 Zr (2 at 2.82 and 2 at 2.94 Å)", "B": "6 Ru (4 at 2.20 and 2 at 2.24 Å) and 3 Zr (1 at 2.62 and 2 at 2.82 Å)"}, "shortest_distances_of_other_pairs_Å": {"Co–Co": 3.06, "Zr–Co": 3.42}, "lowest_mixture_of_other_formulas": [{"formula": "Zr3Ru5B2", "space_group": "P4/mbm", "share_of_atoms": 0.5, "formation_energy_eV_per_atom": -0.678, "structure_is_from": "Alexandria"}, {"formula": "Zr2Ru5B4", "space_group": "Pbam", "share_of_atoms": 0.275, "formation_energy_eV_per_atom": -0.605, "structure_is_by_analogy": true}, {"formula": "Ru", "share_of_atoms": 0.125}, {"formula": "Co", "share_of_atoms": 0.1}], "energy_above_that_mixture_meV_per_atom": -27}, "structure": {"cell": {"a": 9.276, "c": 3.063}, "sites": [["Zr", "4g", 0.1755, 0.6755, 0], ["Co", "2a", 0, 0, 0], ["Ru", "2c", 0, 0.5, 0.5], ["Ru", "8j", 0.0714, 0.2136, 0.5], ["B", "4g", 0.3755, 0.8755, 0]], "relaxed_in": "r²SCAN", "before_relaxation": {"source": "a calculated one from the Alexandria database", "space_group": "P4/mbm", "cell": {"a": 9.348, "c": 3.067}, "sites": [["Zr", "4g", 0.1763, 0.6763, 0], ["Co", "2a", 0, 0, 0], ["Ru", "2c", 0, 0.5, 0.5], ["Ru", "8j", 0.0708, 0.2138, 0.5], ["B", "4g", 0.3758, 0.8758, 0]]}}, "notes_on_the_results": {"notes": ["The formation energy is relative to ω-Zr (lower in r²SCAN than its usual form), ferromagnetic fcc Co (lower in r²SCAN than its usual form), hcp Ru and α-rhombohedral B."]}, "run_times": {"relaxation_and_ground_state": ["The learned potential PET-OMat, first guess at the structure, which DFT may not use (20 atoms): 8 s on 4 vCPUs (AMD EPYC).", "r²SCAN single point, 4 runs (20 atoms): from 23 s (126 k-points, light settings) to 50 s (128 k-points, spin-polarised, light settings) on 4 vCPUs (Intel Xeon), summing to 2.5 min.", "r²SCAN single point, 12 runs (spin-polarised): from 13 s (20 atoms, 126 k-points, light settings) to 2.1 min (40 atoms, 162 k-points) on 16 vCPUs (Intel Xeon), summing to 10 min.", "r²SCAN relaxation (20 atoms, 144 k-points, spin-polarised, 5 steps): 38 s on 16 vCPUs (Intel Xeon).", "r²SCAN single point with band energies (20 atoms, 324 k-points, bands at 114 k-points, spin-polarised): 51 s on 16 vCPUs (Intel Xeon).", "Together these used 3.3 vCPU-hours."]}}